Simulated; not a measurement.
{"formula": "Ba2CaRuO6", "space_group": "Fm-3m", "property": "magnetocrystalline anisotropy and orbital moments", "method": {"name": "r²SCAN with spin–orbit coupling, by second variation with a local stand-in for r²SCAN's exchange–correlation kernel in the spins' response", "program": "dft", "known_error": "On 20 ferromagnetic metals in our tests, given their measured structures and orders, it had the measured easy direction for 15 and the anisotropy constant within a factor of two for 10, but another order can reverse its sign."}, "notes": ["These values belong to the calculated collinear order, which may well not be the real one, and another order would have others.", "The finest k-mesh has 343 points, with 89 empty bands and a smearing of 0.1 eV.", "By its cubic symmetry the crystal has no anisotropy of second order.", "The remaining notes are on the crystal's structure and ground state.", "Without a U, r²SCAN can turn an insulating oxide or halide with moments into a metal.", "r²SCAN can give a metal moments that are too large, or that the real one lacks, and can choose the wrong order."], "caution": "The crystal's structure or ground state is in some doubt; see the notes after the results.", "values": {"anisotropy_constant_MJ_per_m3": null}, "structure": {"cell": {"a": 8.343}, "sites": [["Ba", "8c", 0.25, 0.25, 0.25], ["Ca", "4a", 0, 0, 0], ["Ru", "4b", 0.5, 0.5, 0.5], ["O", "24e", 0.2707, 0, 0]], "relaxed_in": "r²SCAN", "starting_structure": "a calculated one from the Open Quantum Materials Database"}, "ground_state": {"method": "r²SCAN", "program": "dft", "energy_above_hull_meV_per_atom": 0, "magnetic_order": "ferromagnetic"}, "notes_on_the_results": {"notes": ["None of the figures below is given as a value, since it is an oxide or a halide that comes out as a metal, which is often false and then spoils the anisotropy.", "Spin–orbit coupling is added to the collinear state by second variation. In r²SCAN the spin moments within atomic spheres are Ru 1.07, O 0.07 μB. The net spin moment gives μ₀M = 0.16 T.", "Orbital moments within atomic spheres, in second variation, with the spins along a, and positive where parallel to the atom's spin: Ru −0.066; O −0.003 μB.", "The remaining notes are on the crystal's structure and ground state.", "The Ru ions lie on a symmetry axis and, by a rough count from the net moment, may have their d level partly filled. Uniform strains that split it led to no clearly lower state, but no run started from a Jahn–Teller distortion that alternates from ion to ion. So r²SCAN could have missed a gap that needs such a distortion, or an order of the orbitals or charges.", "The ground state leaves out spin–orbit coupling, which is strong on Ru, and can change or remove the moments, and with them the order and any gap."]}, "run_times": {"this_property": ["r²SCAN single point with force-theorem magnetic anisotropy (10 atoms, 7×7×7 k-mesh, spin-polarised): 30 s on 4 vCPUs (AMD EPYC)."]}}